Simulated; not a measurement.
{"material": "amorphous Hf₀.₇Al₀.₃O₁.₈₅ on monolayer WSe₂", "family": "amorphous insulators on monolayer channels", "design": {"channel": "WSe2", "host": "Hf", "guest": "Al", "share": 0.3, "nitrogen": 0}, "what": "one periodic stack of amorphous Hf₀.₇Al₀.₃O₁.₈₅ and monolayer WSe₂, with two interfaces", "formula": "Al14Hf32W12H8O89Se24", "method": "A stack is periodic, with one perfect trigonal prismatic sheet of 12 formula units between the two faces of a film of the insulator. The film was melted and quenched alone by the learned potential PET-MAD, with every mass set to 25 u, and four hydrogens on each face, which extra anions balance (two H₂O in an oxide). Restraints kept it within 21 Å, the anions apart, and each hydrogen on an anion near its face. That potential, with D3's dispersion, laid the sheet on the film and set the stack's height. Then r²SCAN+rVV10 relaxed its atoms for up to about eight steps at Γ, and r²SCAN at one other k-point lined up the sheet and the film's middle by the potentials at their atoms. The insulator's edges are medians over 6 cells of the glass alone, which PET-MAD quenched and r²SCAN relaxed. They are from PBE0 with 1/ε∞ of exact exchange, in one snapshot of PET-MAD's zero-point and 300 K vibrations. The sheet is cut from the 2H crystal, as r²SCAN+rVV10 relaxes that. Its edges are the free sheet's in HSE06, each moved as spin–orbit coupling moves r²SCAN's. The code is our DFT code, but for the crystal, the spin–orbit shifts and the glass's ε∞, which are VASP's.", "check_against_measurements": {"summary": "This method failed its check, against 20 barriers for holes by photoemission on MoS₂ and WS₂ of one or more layers. A change of insulator was 1.31 eV off (root mean square), where 0.5 was allowed and predicting no change gives 1.28. The values were 1.0 eV off, and the worst, one each of TiO₂ and ZnO, 2.5 eV. Three changes of channel on silica were 0.95 eV off, against 0.57. Six conduction edges by internal photoemission were from 0.4 eV too low to 1.4 eV too high. These figures are from before hydrogen was tethered to the anions in the melt. The channel's gap, which the barrier for electrons subtracts, is unchecked, as are the density, the permittivity and the bonds.", "properties": {}}, "caveats": ["The barriers rest on the dipoles of the film's faces, which the potential and the assumed amount of hydrogen set, and the standard errors leave that out. The potential feels no long-range field, and nothing keeps a film unpolarised. So a stack's barriers are for the film's middle, between faces whose own can differ by 2 eV. An insulator that is grown on a sheet may meet it quite differently, and its screening of the sheet's gap isn't included.", "A stack has a gap if r²SCAN gives it over 0.3 eV at its one k-point. The others are averaged in, and the mean is unsound if they are the majority.", "By our own rule, a cell is partly crystallised if its cations' strongest Bragg peak is over half a perfect crystal's. Glassy ones have 0.15 to 0.4 of it, and some lie between.", "The hybrid's gaps of these glasses can miss those of real films by about 2 eV either way. Silica's is 9.9 eV against a measured 8.9 (Afanas'ev and Stesmans, 2000).", "The quick quench leaves defects in some films, such as molecules of water, or silicon with under four anions."], "this_stack": {"electron_barrier_ev": 1.797, "hole_barrier_ev": 2.816, "r2scan_gap_at_one_k_point_ev": 2.299}, "mean_of_all_stacks": {"electron_barrier_ev": 1.638, "hole_barrier_ev": 2.976, "percent_with_a_gap": 100.0}, "partly_crystallised": false, "strongest_bragg_peak_of_the_cations": 0.162, "closest_pair_across_without_hydrogen": {"atoms": "Se–O", "angstrom": 3.08}, "hydrogens_on_no_anion": 0, "oxygens_with_two_or_more_hydrogens": 0, "quench_ps": 14.1, "structure_from_learned_potential": {"lattice_angstrom": [[11.424, 0.0, 0.0], [-5.712, 9.894, 0.0], [0.0, 0.0, 25.813]], "sites_fractional": [["W", 0.152, 0.6625, 0.0642], ["Se", 0.8164, 0.3278, 0.0002], ["Se", 0.8163, 0.3287, 0.129], ["W", 0.3163, 0.9954, 0.0644], ["Se", 0.984, 0.6627, 0.0009], ["Se", 0.982, 0.6623, 0.1266], ["W", 0.149, 0.1609, 0.0639], ["Se", 0.8163, 0.8292, 0.9997], ["Se", 0.8171, 0.8294, 0.1289], ["W", 0.3162, 0.4951, 0.0642], ["Se", 0.9827, 0.162, 0.9997], ["Se", 0.9836, 0.1618, 0.129], ["W", 0.4835, 0.83, 0.0646], ["Se", 0.1498, 0.4948, 0.0], ["Se", 0.1502, 0.4955, 0.1288], ["W", 0.4829, 0.3281, 0.0644], ["Se", 0.1507, 0.9957, 0.9993], ["Se", 0.15, 0.9959, 0.1289], ["W", 0.6504, 0.6627, 0.0645], ["Se", 0.3167, 0.3286, 0.9998], ["Se", 0.3153, 0.3269, 0.1278], ["W", 0.8166, 0.9956, 0.0645], ["Se", 0.4834, 0.6626, 0.0001], ["Se", 0.4835, 0.663, 0.1282], ["W", 0.6499, 0.1616, 0.0647], ["Se", 0.3173, 0.8291, 0.9999], ["Se", 0.3162, 0.8291, 0.1292], ["W", 0.8142, 0.4933, 0.0641], ["Se", 0.4838, 0.1619, 0.0001], ["Se", 0.4828, 0.1615, 0.1291], ["W", 0.9837, 0.8318, 0.064], ["Se", 0.6487, 0.4952, 0.0004], ["Se", 0.6493, 0.4952, 0.1289], ["W", 0.9828, 0.3281, 0.0646], ["Se", 0.6502, 0.9958, 1.0], ["Se", 0.65, 0.9955, 0.1294], ["Hf", 0.6702, 0.3766, 0.6561], ["O", 0.6334, 0.5344, 0.4158], ["O", 0.8238, 0.4797, 0.4975], ["O", 0.1502, 0.0923, 0.4548], ["O", 0.9012, 0.2832, 0.5112], ["O", 0.0166, 0.3143, 0.6787], ["Al", 0.2561, 0.106, 0.2997], ["Al", 0.1676, 0.8525, 0.3854], ["O", 0.0757, 0.6779, 0.2421], ["O", 0.3804, 0.9169, 0.552], ["O", 0.2612, 0.7947, 0.706], ["O", 0.5702, 0.3092, 0.8139], ["O", 0.7309, 0.4265, 0.3438], ["O", 0.379, 0.5898, 0.4178], ["O", 0.6641, 0.9406, 0.5487], ["Hf", 0.347, 0.8217, 0.7781], ["Hf", 0.969, 0.9551, 0.7242], ["O", 0.6665, 0.2273, 0.5458], ["Al", 0.5737, 0.178, 0.7767], ["O", 0.91, 0.9941, 0.6575], ["Hf", 0.3043, 0.8465, 0.6259], ["Hf", 0.7108, 0.7625, 0.3133], ["O", 0.4716, 0.7641, 0.748], ["O", 0.5467, 0.9367, 0.3686], ["O", 0.5972, 0.0646, 0.4654], ["O", 0.1319, 0.93, 0.7416], ["Hf", 0.9322, 0.5938, 0.3063], ["O", 0.5805, 0.3117, 0.4675], ["O", 0.251, 0.5238, 0.7015], ["Hf", 0.1028, 0.4309, 0.5249], ["O", 0.9689, 0.4537, 0.5824], ["O", 0.8599, 0.9564, 0.3433], ["O", 0.8716, 0.1473, 0.6002], ["O", 0.1753, 0.0094, 0.3558], ["O", 0.6295, 0.8472, 0.2747], ["O", 0.0966, 0.7076, 0.6165], ["O", 0.4347, 0.8106, 0.4798], ["Hf", 0.362, 0.4052, 0.3], ["O", 0.2409, 0.9893, 0.2552], ["Al", 0.2219, 0.8334, 0.2698], ["O", 0.6644, 0.2895, 0.7251], ["O", 0.6159, 0.4995, 0.7005], ["Hf", 0.7486, 0.2746, 0.4702], ["O", 0.2926, 0.2959, 0.6301], ["O", 0.3228, 0.0241, 0.6549], ["Hf", 0.1394, 0.0278, 0.5297], ["O", 0.4216, 0.2642, 0.3119], ["Al", 0.3275, 0.1604, 0.6173], ["Hf", 0.9593, 0.6309, 0.5556], ["O", 0.2901, 0.6597, 0.6204], ["Hf", 0.722, 0.9602, 0.6299], ["Hf", 0.2087, 0.2886, 0.4396], ["O", 0.837, 0.9546, 0.4477], ["O", 0.9848, 0.5277, 0.7057], ["O", 0.7406, 0.7994, 0.5974], ["Hf", 0.3642, 0.4428, 0.5777], ["O", 0.8471, 0.4159, 0.2627], ["O", 0.6588, 0.7998, 0.6907], ["Hf", 0.1025, 0.5179, 0.6482], ["Hf", 0.5471, 0.3427, 0.3792], ["O", 0.1514, 0.3918, 0.5964], ["O", 0.689, 0.1184, 0.7845], ["Al", 0.3018, 0.0412, 0.7224], ["Hf", 0.6742, 0.5323, 0.4901], ["O", 0.0613, 0.1865, 0.3851], ["O", 0.9839, 0.4749, 0.3544], ["O", 0.1112, 0.1591, 0.7095], ["O", 0.3293, 0.4001, 0.7795], ["O", 0.7851, 0.2957, 0.6451], ["Hf", 0.8419, 0.2691, 0.7259], ["O", 0.8367, 0.6949, 0.2959], ["Al", 0.53, 0.602, 0.3954], ["O", 0.2059, 0.4283, 0.3309], ["O", 0.5344, 0.5641, 0.3277], ["O", 0.2048, 0.3005, 0.5166], ["Al", 0.5351, 0.9543, 0.5204], ["O", 0.744, 0.0678, 0.6992], ["Hf", 0.2477, 0.802, 0.4878], ["Hf", 0.0401, 0.7057, 0.7411], ["O", 0.1197, 0.4126, 0.4435], ["O", 0.32, 0.9533, 0.4273], ["O", 0.5176, 0.4251, 0.5397], ["Hf", 0.724, 0.6768, 0.6562], ["O", 0.7849, 0.5548, 0.6142], ["Hf", 0.0095, 0.9789, 0.3995], ["O", 0.8988, 0.6532, 0.7933], ["O", 0.5135, 0.2659, 0.6135], ["O", 0.1827, 0.2117, 0.2873], ["O", 0.19, 0.7087, 0.4166], ["Al", 0.4905, 0.0238, 0.4089], ["Hf", 0.4355, 0.6879, 0.6737], ["O", 0.6298, 0.5569, 0.81], ["Hf", 0.7781, 0.8515, 0.5212], ["O", 0.3232, 0.5571, 0.5265], ["Al", 0.5217, 0.2621, 0.5404], ["O", 0.1628, 0.7126, 0.7997], ["O", 0.5979, 0.6782, 0.4885], ["O", 0.0142, 0.816, 0.4163], ["O", 0.8973, 0.7599, 0.6978], ["O", 0.8, 0.197, 0.3991], ["O", 0.3467, 0.1436, 0.5451], ["Al", 0.8299, 0.2723, 0.5804], ["Al", 0.542, 0.9317, 0.2957], ["O", 0.4139, 0.0228, 0.7677], ["O", 0.6595, 0.108, 0.2899], ["O", 0.5209, 0.8846, 0.8281], ["O", 0.568, 0.1826, 0.378], ["O", 0.8323, 0.9325, 0.7765], ["O", 0.9281, 0.2321, 0.2955], ["O", 0.4951, 0.5828, 0.6287], ["O", 0.1146, 0.6158, 0.5135], ["Hf", 0.1638, 0.5398, 0.3858], ["Hf", 0.4878, 0.3906, 0.7616], ["Hf", 0.7697, 0.2709, 0.3295], ["O", 0.3904, 0.4754, 0.2313], ["Hf", 0.7668, 0.4892, 0.8275], ["O", 0.9578, 0.9987, 0.5376], ["Al", 0.0772, 0.252, 0.323], ["Al", 0.4364, 0.6604, 0.4803], ["O", 0.8321, 0.7012, 0.522], ["O", 0.1222, 0.7555, 0.3277], ["O", 0.8478, 0.3816, 0.7985], ["O", 0.3898, 0.2164, 0.7273], ["Hf", 0.1586, 0.3417, 0.7402], ["O", 0.112, 0.8399, 0.5256], ["O", 0.3761, 0.8456, 0.2777], ["O", 0.5049, 0.8793, 0.6419], ["O", 0.8085, 0.5057, 0.9002], ["Hf", 0.6673, 0.9366, 0.7599], ["O", 0.6457, 0.7743, 0.3844], ["Hf", 0.0596, 0.181, 0.631], ["O", 0.9938, 0.2888, 0.7771], ["O", 0.1434, 0.0638, 0.6063], ["O", 0.3755, 0.3561, 0.3974], ["Hf", 0.7404, 0.9892, 0.3926], ["H", 0.0492, 0.6628, 0.206], ["H", 0.4301, 0.5561, 0.2104], ["H", 0.8714, 0.1516, 0.2755], ["H", 0.8959, 0.4009, 0.2355], ["H", 0.5519, 0.9546, 0.8539], ["H", 0.918, 0.3673, 0.8135], ["H", 0.8855, 0.5731, 0.919], ["H", 0.678, 0.6492, 0.7982]]}, "structure_after_r2scan": {"lattice_angstrom": [[11.424, 0.0, 0.0], [-5.712, 9.894, 0.0], [0.0, 0.0, 25.813]], "sites_fractional": [["W", 0.0826, 0.658, 0.0726], ["Se", 0.7473, 0.3233, 0.0074], ["Se", 0.747, 0.3236, 0.1371], ["W", 0.2475, 0.9921, 0.0724], ["Se", 0.9159, 0.6595, 0.009], ["Se", 0.9129, 0.6576, 0.1365], ["W", 0.0811, 0.1574, 0.0722], ["Se", 0.7482, 0.825, 0.0077], ["Se", 0.7478, 0.8247, 0.1374], ["W", 0.2479, 0.4903, 0.0721], ["Se", 0.9139, 0.1574, 0.0077], ["Se", 0.9143, 0.1575, 0.1372], ["W", 0.4156, 0.8259, 0.072], ["Se", 0.081, 0.4911, 0.0076], ["Se", 0.0815, 0.4895, 0.1368], ["W", 0.4146, 0.3248, 0.0722], ["Se", 0.0813, 0.9916, 0.0074], ["Se", 0.0818, 0.9923, 0.1377], ["W", 0.5821, 0.6576, 0.0723], ["Se", 0.2478, 0.3241, 0.0073], ["Se", 0.247, 0.3232, 0.1368], ["W", 0.7471, 0.9908, 0.0726], ["Se", 0.4152, 0.6579, 0.0076], ["Se", 0.4147, 0.6592, 0.1361], ["W", 0.5811, 0.1575, 0.0724], ["Se", 0.248, 0.8251, 0.0077], ["Se", 0.25, 0.8271, 0.1365], ["W", 0.747, 0.4895, 0.072], ["Se", 0.4146, 0.1579, 0.0076], ["Se", 0.4145, 0.1584, 0.1373], ["W", 0.9153, 0.8269, 0.0726], ["Se", 0.5814, 0.491, 0.0072], ["Se", 0.5819, 0.4904, 0.1368], ["W", 0.9138, 0.3241, 0.0723], ["Se", 0.5818, 0.9917, 0.0074], ["Se", 0.581, 0.9913, 0.1375], ["Hf", 0.6882, 0.3781, 0.6538], ["O", 0.6514, 0.5335, 0.4139], ["O", 0.8434, 0.4817, 0.4948], ["O", 0.1648, 0.0895, 0.4518], ["O", 0.9189, 0.2839, 0.5092], ["O", 0.0354, 0.3159, 0.676], ["Al", 0.2735, 0.1059, 0.2968], ["Al", 0.1855, 0.8511, 0.383], ["O", 0.0895, 0.676, 0.2404], ["O", 0.3976, 0.92, 0.5498], ["O", 0.2822, 0.7954, 0.7031], ["O", 0.5875, 0.3095, 0.8115], ["O", 0.7491, 0.4272, 0.3417], ["O", 0.3987, 0.5933, 0.4144], ["O", 0.6816, 0.9416, 0.5461], ["Hf", 0.3651, 0.8229, 0.7753], ["Hf", 0.9872, 0.9568, 0.7215], ["O", 0.6858, 0.2314, 0.5443], ["Al", 0.5915, 0.1795, 0.7741], ["O", 0.9274, 0.9947, 0.6548], ["Hf", 0.3219, 0.8486, 0.6237], ["Hf", 0.7284, 0.7615, 0.31], ["O", 0.4889, 0.7642, 0.7453], ["O", 0.5639, 0.936, 0.3672], ["O", 0.6124, 0.0661, 0.4642], ["O", 0.1495, 0.9306, 0.7395], ["Hf", 0.9499, 0.5932, 0.3054], ["O", 0.599, 0.3127, 0.4661], ["O", 0.2686, 0.5258, 0.6988], ["Hf", 0.12, 0.4324, 0.5226], ["O", 0.9871, 0.4561, 0.5798], ["O", 0.8788, 0.956, 0.3393], ["O", 0.8882, 0.1492, 0.598], ["O", 0.1933, 0.0082, 0.3529], ["O", 0.6426, 0.8433, 0.2727], ["O", 0.114, 0.7097, 0.6144], ["O", 0.4499, 0.8098, 0.4786], ["Hf", 0.3792, 0.4054, 0.2997], ["O", 0.2557, 0.9875, 0.2524], ["Al", 0.2371, 0.8316, 0.2668], ["O", 0.6834, 0.2927, 0.723], ["O", 0.6328, 0.5008, 0.6978], ["Hf", 0.7668, 0.2757, 0.4684], ["O", 0.3102, 0.2973, 0.628], ["O", 0.3395, 0.0255, 0.653], ["Hf", 0.1562, 0.0322, 0.5276], ["O", 0.4388, 0.2635, 0.3095], ["Al", 0.3449, 0.1615, 0.6152], ["Hf", 0.9777, 0.6337, 0.5535], ["O", 0.3073, 0.6614, 0.6174], ["Hf", 0.7393, 0.9616, 0.6273], ["Hf", 0.2238, 0.2859, 0.4377], ["O", 0.8542, 0.9546, 0.4444], ["O", 0.0028, 0.5294, 0.7038], ["O", 0.7584, 0.8008, 0.5949], ["Hf", 0.3819, 0.4431, 0.5757], ["O", 0.868, 0.4167, 0.2612], ["O", 0.6756, 0.8014, 0.6882], ["Hf", 0.1202, 0.5202, 0.6461], ["Hf", 0.5644, 0.3435, 0.3765], ["O", 0.1698, 0.3937, 0.5937], ["O", 0.7077, 0.1209, 0.7814], ["Al", 0.3193, 0.0438, 0.7205], ["Hf", 0.6927, 0.5327, 0.4882], ["O", 0.077, 0.1857, 0.3825], ["O", 0.0007, 0.4736, 0.354], ["O", 0.1293, 0.1601, 0.7073], ["O", 0.3479, 0.4024, 0.7766], ["O", 0.8055, 0.3003, 0.643], ["Hf", 0.8604, 0.2711, 0.7241], ["O", 0.855, 0.6941, 0.2943], ["Al", 0.5527, 0.6069, 0.3945], ["O", 0.2229, 0.4289, 0.329], ["O", 0.5532, 0.5621, 0.3272], ["O", 0.2209, 0.2944, 0.515], ["Al", 0.5512, 0.9543, 0.5185], ["O", 0.7623, 0.0695, 0.6965], ["Hf", 0.2646, 0.8051, 0.486], ["Hf", 0.0551, 0.7063, 0.74], ["O", 0.1392, 0.4139, 0.4416], ["O", 0.3375, 0.9533, 0.4246], ["O", 0.5365, 0.4271, 0.5381], ["Hf", 0.7407, 0.6778, 0.6539], ["O", 0.8024, 0.5568, 0.6117], ["Hf", 0.0267, 0.9772, 0.396], ["O", 0.9132, 0.65, 0.7914], ["O", 0.5311, 0.2666, 0.6115], ["O", 0.2006, 0.212, 0.2853], ["O", 0.2062, 0.7083, 0.4151], ["Al", 0.5089, 0.0248, 0.407], ["Hf", 0.452, 0.6892, 0.6712], ["O", 0.6467, 0.5573, 0.8085], ["Hf", 0.7953, 0.8524, 0.5185], ["O", 0.3403, 0.5535, 0.5232], ["Al", 0.5394, 0.263, 0.5384], ["O", 0.1811, 0.7153, 0.7969], ["O", 0.6146, 0.6785, 0.4841], ["O", 0.0309, 0.8146, 0.4132], ["O", 0.9135, 0.7613, 0.6958], ["O", 0.817, 0.1979, 0.3976], ["O", 0.364, 0.1455, 0.5429], ["Al", 0.8481, 0.275, 0.5784], ["Al", 0.5585, 0.9302, 0.294], ["O", 0.4318, 0.0242, 0.7649], ["O", 0.6802, 0.1054, 0.2894], ["O", 0.5416, 0.8889, 0.8244], ["O", 0.5842, 0.1828, 0.376], ["O", 0.851, 0.9354, 0.7734], ["O", 0.9463, 0.234, 0.2934], ["O", 0.5126, 0.5849, 0.626], ["O", 0.1347, 0.6183, 0.5116], ["Hf", 0.1826, 0.5409, 0.384], ["Hf", 0.5066, 0.3931, 0.7595], ["Hf", 0.7883, 0.2721, 0.3279], ["O", 0.4094, 0.4858, 0.232], ["Hf", 0.7814, 0.4874, 0.8272], ["O", 0.9734, 0.0, 0.5355], ["Al", 0.095, 0.2527, 0.3205], ["Al", 0.4523, 0.6603, 0.4776], ["O", 0.8497, 0.7031, 0.5195], ["O", 0.1415, 0.7536, 0.3257], ["O", 0.8646, 0.3827, 0.7972], ["O", 0.4086, 0.2189, 0.725], ["Hf", 0.1769, 0.343, 0.7374], ["O", 0.1289, 0.8435, 0.5233], ["O", 0.3924, 0.8452, 0.2756], ["O", 0.5224, 0.8813, 0.6392], ["O", 0.8164, 0.5026, 0.9001], ["Hf", 0.6851, 0.9377, 0.7571], ["O", 0.6664, 0.7769, 0.381], ["Hf", 0.0757, 0.1818, 0.6287], ["O", 0.013, 0.2916, 0.7746], ["O", 0.1607, 0.0653, 0.6043], ["O", 0.3902, 0.353, 0.3958], ["Hf", 0.7607, 0.9906, 0.3885], ["H", 0.0575, 0.658, 0.2052], ["H", 0.4316, 0.5773, 0.2237], ["H", 0.891, 0.157, 0.2715], ["H", 0.9245, 0.4041, 0.2367], ["H", 0.5738, 0.9604, 0.8496], ["H", 0.9354, 0.3712, 0.8132], ["H", 0.8717, 0.5726, 0.9243], ["H", 0.6949, 0.6507, 0.7979]]}, "definitions": "The barrier for holes is the channel's valence edge less the insulator's, and that for electrons is the insulator's conduction edge less the channel's. By our own rule, the glass's valence edge passes over one filled level for every 20 anions, which in oxides usually puts it 0.2 to 0.7 eV under the highest, and with nitrogen can put it further. Its conduction edge passes over up to as many empty levels that are spread over fewer than ten atoms.", "run_times": ["r²SCAN and HSE06 on the channel in our DFT code, 2 runs (3 to 12 atoms): 24 to 45 s each on 16 vCPUs (AMD EPYC, Intel Xeon).", "melt, quench and vibrations of the glass with PET-MAD, 6 runs (114 atoms): 2,317 to 2,909 s each on 4 vCPUs (AMD EPYC).", "r²SCAN relaxation of the glass in our DFT code, 6 runs (114 atoms): 196 to 564 s each on 16 vCPUs (AMD EPYC, Intel Xeon).", "levels of the glass in our DFT code, once with HSE06 and twice with dielectric-dependent PBE0, 6 runs (114 atoms): 466 to 752 s each on 16 vCPUs (AMD EPYC).", "melt and quench of the film with PET-MAD, 16 runs (143 atoms): 2,256 to 2,747 s each on 4 vCPUs (AMD EPYC).", "relaxation of the sheet on the film with PET-MAD and D3, 16 runs (179 atoms): 626 to 831 s each on 4 vCPUs (AMD EPYC).", "r²SCAN+rVV10 relaxation of the stack in our DFT code, 16 runs (179 atoms): 113 to 204 s each on 16 vCPUs (AMD EPYC, Intel Xeon)."]}